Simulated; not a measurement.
{"material": "amorphous SiO₂/largely crystalline HfO₂ with an oxide layer of Be, at 10.9×10¹⁴ cations/cm²", "family": "thinner and thicker dipole layers between amorphous silica and largely crystalline hafnia", "design": {"dopant": "Be", "codopant": null, "share": 50, "cations": 12}, "added_cations_1e14_per_cm2": {"Be": 10.88}, "method": "Learned potentials made this structure. NEP89 quenched the two films, and PET-MAD relaxed them, and then, with every mass set to 25 u, melted the middle of the stack at 5000 K, held it at 3200 K for 4.5 ps, cooled it to 1400 K in 9 ps and then to 100 K, and relaxed it. r²SCAN at 500 eV (PAW, Γ point, dipole correction) then relaxed it for up to 12 steps, towards 0.12 eV/Å. Atoms tagged 0 stayed where the potentials put them, and those tagged 2 moved as one body. The undoped stacks' and crystalline oxides' values were calculated beforehand in the DFT code, with the same PAW files. A threshold shift is the vacuum step of a blank, which is the same stack with a layer of HfO₂, less this stack's. The blank's layer has as many cations as this one. What HSE06 adds to the blank is taken from a blank with eight. No cell was tested for whether bonds still join the silica to the hafnia.", "check_against_measurements": "At this dose the method failed its check. With La, Al and Y, mean shifts from the blank were 0.37 V off, where predicting no shift gives 0.29, though the three came out in the measured order. From the stack with no layer, which wasn't the check's zero, they were 0.20 V off. The measured values were interpolated or scaled from other doses, and the other elements and quantities are unchecked at this one. No measured shift was compared for Be.", "limits": "There is no silicon channel, gate metal or fixed charge, and the layer was put at the interface by hand. The potentials have no explicit long-range electrostatics. PET-MAD's energies favour large dipoles more than r²SCAN's do, so it probably exaggerates differences between layers. The slab's free faces can set its gap. The melt's height is fixed by an assumed volume for each oxide, which the added thickness mostly repeats.", "note": "This is one small glass. Its step scatters from glass to glass by 0.6 to 1.2 V, depending on the layer, so only the mean of many is a prediction. A state's shares are as the DFT code divides it among the atoms, and another division would give other shares.", "zero_of_the_shifts": "The blank only adds HfO₂ to HfO₂, which should shift nothing, yet its vacuum step lies 0.41 ± 0.05 V from that of the stack with no layer, for an unknown cause. So the zero of these shifts is unsure by about that much, and those from the blank were mostly more negative than the measured ones. This layer's mean shift is negative from the blank and positive from the stack with no layer, so the calculation doesn't show which way it moves a threshold.", "threshold_shift_of_all_cells_V": {"mean": -0.054, "standard_error": 0.084, "cells": 128, "mean_from_the_stack_with_no_layer": 0.356}, "r2SCAN": {"vacuum_step_hafnia_less_silica_eV": -1.319, "slab_gap_eV": 4.2, "highest_filled_state_shares": {"Si": 0.0, "O": 0.94, "Hf": 0.04, "Be": 0.01}, "lowest_empty_state_shares": {"Si": 0.0, "O": 0.39, "Hf": 0.61, "Be": 0.0}, "threshold_shift_V": -0.795, "largest_force_left_eV_per_angstrom": 0.093, "dopants": {"Be": {"effective_coordination_number": 3.26, "oxygen_bond_angstrom": 1.587, "share_of_its_oxygens_on_Si": 0.56, "share_of_its_oxygens_on_Hf": 0.59}}, "Si_O_Si_bridges": 37, "oxygens_on_one_Si": 22, "O_O_bonds": 0}, "structure_from_the_learned_potentials": {"cell_angstrom": [10.5, 10.5, 28.0], "elements": "Si O Si O Si O Si Si O O O Si O Si O O O Si O O O O Si O Si O O O O Si O O O O O O Si Si Si Si Si O O O O O Si O O O O O O O O O Si O O O Si Si O O O Si O Si O O Si Si O O Hf Hf O O Hf O Hf O O O O Hf Hf O Hf O Hf O O Hf O O O O O Hf O Hf O O O O Hf O O O O Hf O O Hf O O Hf Hf O O Hf O Hf Hf O Hf O O O Hf O O O Hf O O O O O O Hf Hf O Be Be O O Be O Be O Be O O Be O Be Be Be Be O O O Be O Be O", "tags": "010100001111110111111101100110010010111010000111100000100001010011010010121221122121122112221112211121211111221211112211122212121221221222121222111111111111111111111111", "positions_angstrom": [[3.743, 9.258, 7.202], [4.998, 3.553, 10.801], [0.996, 9.025, 6.361], [7.257, 1.746, 11.872], [5.669, 6.847, 7.368], [3.729, 0.395, 7.416], [1.188, 6.043, 6.042], [9.689, 3.949, 5.81], [8.511, 9.897, 14.587], [2.894, 9.384, 12.222], [0.523, 6.103, 12.227], [8.737, 1.404, 9.268], [1.245, 7.627, 10.132], [2.155, 2.802, 11.906], [6.398, 7.084, 8.794], [8.422, 8.773, 8.178], [6.457, 3.489, 18.112], [4.482, 9.659, 15.51], [0.227, 5.028, 10.018], [0.966, 3.785, 12.351], [8.549, 4.502, 11.823], [9.101, 2.581, 10.319], [3.985, 4.706, 6.163], [3.44, 3.211, 12.89], [2.24, 9.064, 13.684], [5.349, 4.508, 5.237], [6.988, 3.467, 7.071], [8.623, 0.112, 10.307], [1.849, 1.242, 12.139], [10.188, 5.199, 8.476], [9.614, 4.097, 7.437], [9.956, 7.808, 15.341], [8.946, 6.193, 8.76], [3.477, 3.138, 6.401], [0.705, 9.558, 13.855], [4.702, 2.614, 8.483], [4.6, 4.274, 12.221], [7.882, 8.072, 12.045], [4.116, 2.475, 10.005], [4.295, 1.884, 7.098], [8.451, 2.832, 11.88], [2.595, 9.152, 6.053], [4.532, 5.652, 7.413], [8.241, 4.316, 5.105], [0.747, 9.041, 7.972], [2.572, 2.978, 10.32], [4.476, 4.63, 16.102], [8.242, 8.063, 10.43], [3.552, 5.539, 12.212], [8.18, 1.117, 6.066], [0.695, 7.567, 5.694], [9.844, 1.242, 8.076], [0.072, 10.287, 5.873], [0.232, 5.026, 5.224], [1.753, 10.216, 10.026], [2.716, 5.594, 5.638], [6.854, 4.629, 5.919], [5.634, 1.477, 6.286], [7.288, 1.22, 8.477], [6.025, 4.502, 12.864], [9.772, 1.103, 6.424], [9.764, 8.885, 14.155], [5.046, 8.304, 6.866], [3.22, 8.6, 8.595], [8.613, 5.102, 15.126], [7.966, 7.414, 8.888], [6.85, 6.189, 6.429], [1.734, 8.803, 9.227], [0.929, 5.877, 7.652], [10.278, 2.436, 5.626], [2.692, 0.172, 11.245], [7.044, 1.832, 6.981], [9.205, 2.61, 13.299], [3.072, 3.047, 20.883], [0.349, 1.223, 17.433], [1.823, 6.539, 22.469], [5.926, 4.794, 22.893], [1.896, 4.832, 18.116], [5.744, 1.607, 17.632], [0.676, 4.79, 22.895], [1.824, 3.042, 22.469], [7.427, 0.731, 16.838], [8.321, 3.041, 20.883], [9.709, 6.55, 17.32], [1.56, 10.044, 17.165], [9.735, 8.29, 21.365], [7.073, 3.042, 22.47], [5.804, 10.045, 14.728], [2.871, 3.016, 18.662], [0.679, 8.29, 22.889], [4.486, 8.294, 21.365], [5.6, 10.043, 21.079], [4.242, 4.654, 19.333], [9.691, 3.372, 15.087], [7.283, 6.884, 16.101], [0.678, 1.292, 22.892], [8.32, 6.545, 20.882], [9.565, 1.314, 19.125], [0.887, 4.466, 15.169], [5.805, 7.477, 17.349], [3.119, 4.795, 22.841], [8.431, 6.633, 18.823], [0.349, 6.538, 21.079], [9.93, 1.354, 15.608], [4.324, 8.156, 18.907], [4.169, 3.205, 16.924], [8.175, 10.169, 18.701], [9.563, 8.358, 19.228], [0.351, 3.042, 21.079], [3.07, 10.041, 20.881], [9.304, 8.212, 12.771], [9.736, 4.79, 21.366], [1.825, 1.243, 19.017], [6.944, 1.224, 19.198], [2.935, 10.028, 18.658], [1.743, 8.261, 19.022], [8.37, 1.295, 22.841], [1.822, 10.04, 22.466], [0.391, 8.264, 17.4], [9.532, 9.92, 17.169], [1.598, 2.726, 17.004], [9.736, 1.292, 21.365], [5.928, 1.292, 22.894], [7.072, 6.543, 22.468], [8.31, 3.036, 18.77], [3.12, 8.292, 22.84], [2.892, 6.559, 18.654], [3.12, 1.294, 22.834], [7.123, 8.516, 18.397], [8.367, 4.793, 22.837], [4.486, 4.793, 21.366], [9.178, 4.793, 19.319], [8.371, 8.292, 22.841], [8.32, 10.044, 20.884], [1.989, 5.426, 13.449], [5.6, 3.042, 21.08], [3.071, 6.542, 20.882], [5.929, 8.295, 22.892], [5.944, 4.531, 15.538], [0.347, 10.041, 21.079], [2.112, 7.198, 16.812], [4.488, 1.292, 21.363], [7.074, 10.042, 22.47], [5.599, 6.544, 21.078], [8.702, 9.324, 9.549], [7.24, 5.277, 12.388], [6.566, 5.999, 18.602], [4.516, 5.806, 17.302], [7.559, 0.329, 11.525], [7.146, 9.54, 12.349], [3.066, 7.058, 15.548], [4.452, 10.41, 17.0], [1.382, 4.24, 16.691], [2.361, 7.465, 14.101], [4.3, 1.378, 19.105], [5.58, 4.802, 18.477], [9.394, 3.178, 17.148], [10.276, 4.763, 11.619], [8.984, 6.578, 15.864], [0.809, 6.384, 10.737], [7.059, 9.896, 13.947], [4.45, 8.032, 15.845], [3.111, 9.945, 14.729], [4.042, 0.929, 10.634], [7.141, 5.435, 15.445], [3.36, 5.372, 15.169], [8.74, 0.304, 15.92], [7.092, 6.788, 12.431]]}, "structure_after_r2SCAN": {"cell_angstrom": [10.5, 10.5, 28.0], "elements": "Si O Si O Si O Si Si O O O Si O Si O O O Si O O O O Si O Si O O O O Si O O O O O O Si Si Si Si Si O O O O O Si O O O O O O O O O Si O O O Si Si O O O Si O Si O O Si Si O O Hf Hf O O Hf O Hf O O O O Hf Hf O Hf O Hf O O Hf O O O O O Hf O Hf O O O O Hf O O O O Hf O O Hf O O Hf Hf O O Hf O Hf Hf O Hf O O O Hf O O O Hf O O O O O O Hf Hf O Be Be O O Be O Be O Be O O Be O Be Be Be Be O O O Be O Be O", "tags": "010100001111110111111101100110010010111010000111100000100001010011010010121221122121122112221112211121211111221211112211122212121221221222121222111111111111111111111111", "positions_angstrom": [[3.743, 9.258, 7.202], [5.165, 3.451, 10.775], [0.996, 9.025, 6.361], [7.354, 1.713, 11.87], [5.669, 6.847, 7.368], [3.729, 0.395, 7.416], [1.188, 6.043, 6.042], [9.689, 3.949, 5.81], [9.11, 9.836, 14.459], [3.307, 9.299, 12.038], [0.836, 5.989, 12.203], [8.742, 1.409, 9.254], [1.232, 7.622, 10.109], [2.321, 2.752, 11.984], [6.398, 7.084, 8.794], [8.405, 8.765, 8.131], [7.153, 3.406, 17.906], [5.071, 9.625, 15.357], [0.275, 5.005, 10.007], [1.063, 3.628, 12.479], [8.766, 4.438, 11.894], [9.146, 2.574, 10.294], [3.985, 4.706, 6.163], [3.588, 3.356, 12.896], [2.782, 8.996, 13.55], [5.349, 4.508, 5.237], [6.988, 3.467, 7.071], [8.689, 0.097, 10.255], [2.194, 1.169, 12.219], [10.188, 5.199, 8.476], [9.614, 4.097, 7.437], [10.57, 7.682, 15.058], [8.946, 6.193, 8.76], [3.477, 3.138, 6.401], [1.25, 9.491, 13.691], [4.702, 2.614, 8.483], [4.802, 4.314, 12.102], [8.238, 8.063, 12.035], [4.207, 2.436, 10.001], [4.295, 1.884, 7.098], [8.58, 2.77, 11.894], [2.595, 9.152, 6.053], [4.532, 5.652, 7.413], [8.241, 4.316, 5.105], [0.747, 9.041, 7.972], [2.686, 2.948, 10.395], [5.148, 4.587, 15.859], [8.3, 8.059, 10.39], [3.789, 5.577, 11.966], [8.18, 1.117, 6.066], [0.695, 7.567, 5.694], [9.844, 1.242, 8.076], [0.072, 10.287, 5.873], [0.232, 5.026, 5.224], [1.803, 10.206, 10.074], [2.716, 5.594, 5.638], [6.854, 4.629, 5.919], [5.634, 1.477, 6.286], [7.288, 1.22, 8.477], [6.215, 4.566, 12.737], [9.772, 1.103, 6.424], [10.309, 8.809, 13.944], [5.046, 8.304, 6.866], [3.22, 8.6, 8.595], [9.282, 5.044, 14.9], [7.967, 7.415, 8.866], [6.85, 6.189, 6.429], [1.74, 8.81, 9.234], [0.929, 5.877, 7.652], [10.278, 2.436, 5.626], [2.897, 0.116, 11.187], [7.044, 1.832, 6.981], [9.359, 2.42, 13.266], [3.802, 2.973, 20.654], [1.095, 1.104, 17.205], [2.554, 6.465, 22.24], [6.657, 4.72, 22.664], [2.558, 4.765, 17.976], [6.45, 1.537, 17.424], [1.407, 4.716, 22.667], [2.554, 2.967, 22.24], [8.167, 0.697, 16.657], [9.052, 2.967, 20.654], [10.407, 6.471, 17.09], [2.27, 9.936, 16.955], [10.466, 8.215, 21.136], [7.804, 2.968, 22.241], [6.394, 10.174, 14.689], [3.58, 2.94, 18.443], [1.41, 8.216, 22.66], [5.216, 8.219, 21.136], [6.331, 9.969, 20.851], [4.958, 4.587, 19.096], [10.324, 3.276, 14.83], [7.981, 6.829, 15.916], [1.409, 1.218, 22.663], [9.051, 6.47, 20.654], [10.29, 1.251, 18.877], [1.502, 4.455, 15.084], [6.49, 7.426, 17.147], [3.85, 4.721, 22.612], [9.127, 6.554, 18.591], [1.08, 6.464, 20.851], [10.654, 1.292, 15.393], [5.036, 8.083, 18.705], [4.85, 3.159, 16.691], [8.884, 10.099, 18.483], [10.278, 8.274, 18.998], [1.082, 2.968, 20.85], [3.8, 9.967, 20.652], [9.758, 8.261, 12.527], [10.467, 4.716, 21.137], [2.544, 1.154, 18.797], [7.643, 1.14, 18.989], [3.635, 9.934, 18.471], [2.44, 8.173, 18.824], [9.101, 1.221, 22.612], [2.553, 9.966, 22.237], [1.092, 8.174, 17.21], [10.244, 9.833, 16.94], [2.259, 2.676, 16.83], [10.467, 1.218, 21.136], [6.658, 1.218, 22.666], [7.802, 6.468, 22.239], [9.024, 2.961, 18.527], [3.851, 8.218, 22.611], [3.604, 6.47, 18.449], [3.85, 1.219, 22.605], [7.824, 8.453, 18.185], [9.098, 4.719, 22.609], [5.216, 4.719, 21.137], [9.882, 4.717, 19.086], [9.102, 8.218, 22.612], [9.05, 9.969, 20.655], [2.383, 5.424, 13.39], [6.33, 2.968, 20.852], [3.801, 6.468, 20.654], [6.659, 8.22, 22.663], [6.636, 4.487, 15.336], [1.078, 9.967, 20.85], [2.802, 7.105, 16.618], [5.218, 1.218, 21.135], [7.804, 9.968, 22.241], [6.33, 6.47, 20.849], [8.74, 9.317, 9.486], [7.508, 5.277, 12.416], [7.255, 5.929, 18.366], [5.189, 5.764, 17.062], [7.707, 0.307, 11.517], [7.511, 9.516, 12.382], [3.755, 6.976, 15.353], [5.052, 10.337, 16.858], [1.958, 4.183, 16.586], [2.921, 7.416, 13.974], [5.022, 1.338, 18.898], [6.294, 4.718, 18.247], [10.026, 3.167, 16.866], [10.461, 4.703, 11.666], [9.662, 6.49, 15.64], [0.948, 6.326, 10.708], [7.635, 9.934, 13.92], [5.118, 7.994, 15.626], [3.716, 9.887, 14.529], [4.192, 0.869, 10.505], [7.83, 5.388, 15.274], [4.037, 5.338, 14.926], [9.456, 0.254, 15.743], [7.54, 6.783, 12.586]]}, "run_times": ["melt and quench of 2 cells with the learned potential PET-MAD, 64 runs (168 atoms): 2,757 to 4,748 s each on 4 vCPUs (AMD EPYC, Intel Xeon).", "r²SCAN relaxation, 128 runs (168 atoms): 110 to 756 s each on 16 vCPUs (AMD EPYC, Intel Xeon).", "HSE06 single point, 4 runs (168 atoms): 396 to 638 s each on 16 vCPUs (AMD EPYC, Intel Xeon)."]}